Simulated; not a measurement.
{"formula": "SnSe", "space_group": "I4mm", "property": "orbital make-up of the electronic states", "method": {"name": "r²SCAN+rVV10, with Löwdin's projections of the states", "program": "our DFT code", "known_error": "In our tests on 61 crystals, our DFT code and VASP agreed within 0.05 eV on a centre and 1 point on a share nine times in ten, but another choice of orbitals often changes a share by 10 to 60% of itself, and typically moves a centre by 0.1 eV, or by 0.3 for an early metal's d and 0.7 for a metal's p."}, "notes": ["Our DFT code projects the states on free atoms' orbitals, made orthogonal by Löwdin's method, and our own script averages over energy, so counts and shares are approximate.", "A shell's centre is the mean energy of the middle 80% of its filled states, over all its element's atoms, and its marks are the means around their 10% and 90% points. Its count includes its share of the bonds, so a formally empty shell has one too.", "Energies are from the valence-band top, and states are counted down to −17 eV. A shell may have gaps between its marks, so its centre is a mean and needn't be a level. Weight in a distant band can pull a mark far out, and the centre too.", "The shares of the highest filled and the lowest empty state are means over any states that are degenerate with them. Those within 0.3 eV can differ, since a flatter band nearby can outweigh that state.", "The rest of the states lies in shells that aren't named, such as most elements' outer s, or in no orbital, as between the atoms.", "These states are calculated without spin–orbit coupling, which would split Se 4p and Sn 5p, and could mix or swap the make-up of the band edges.", "The remaining notes are on the crystal's structure and ground state.", "With spin–orbit coupling a gap in r²SCAN+rVV10 is usually too narrow, so it needn't be nearer the real one than the gap without."], "caution": "The crystal's structure or ground state is in some doubt; see the notes after the results.", "values": {"filled_shells": {"Sn 5s": {"electrons_per_atom": 1.9, "centre_eV": -6.31, "lower_mark_eV": -9.2, "upper_mark_eV": -1.2}, "Sn 5p": {"electrons_per_atom": 1.8, "centre_eV": null, "lower_mark_eV": null, "upper_mark_eV": -1.4}, "Se 4p": {"electrons_per_atom": 4.5, "centre_eV": -3.57, "lower_mark_eV": -7.0, "upper_mark_eV": -1.3}}, "shares_within_0.3_eV_of_the_valence_band_top_percent": {"Sn 5p": 35, "Se 4p": 33, "Sn 5s": 22, "the rest": 10}, "shares_within_0.3_eV_of_the_conduction_band_bottom_percent": {"Sn 5p": 62, "Se 4p": 14, "Sn 5s": 7, "the rest": 16}, "shares_of_the_highest_filled_state_percent": {"Sn 5p": 48, "Se 4p": 22, "Sn 5s": 15, "the rest": 15}, "shares_of_the_lowest_empty_state_percent": {"Sn 5p": 61, "Se 4p": 15, "Sn 5s": 8, "the rest": 16}}, "structure": {"cell": {"a": 4.234, "c": 6.007}, "sites": [["Sn", "2a", 0, 0, 0], ["Se", "2a", 0, 0, 0.4782]], "relaxed_in": "r²SCAN+rVV10", "starting_structure": "a calculated one from the Open Quantum Materials Database"}, "ground_state": {"method": "r²SCAN+rVV10", "program": "our DFT code", "energy_above_hull_meV_per_atom": 40, "magnetic_order": "none"}, "notes_on_the_results": {"notes": ["Part of Sn 5p lies far down, among the s bands, which pull its lower mark down to −13.0 eV, and can pull its centre too, which comes out at −4.60 eV, so neither is given as a value.", "The remaining notes are on the crystal's structure and ground state.", "The crystal's relaxation moved far from the starting structure.", "The crystal's relaxation began in space group Aem2 with 4 atoms in the primitive cell, and ended within 0.03 Å of the higher symmetry of space group I4mm.", "The crystal lies 40 meV per atom above another structure of this formula, one from the Materials Project in space group Pnma.", "In r²SCAN+rVV10, a gap as narrow as this crystal's is often half the real one, or less."]}, "run_times": {"this_property": ["Our DFT code, r²SCAN+rVV10 single point with density of states (2 atoms, 10×10×10 k-mesh, 18×18×18 k-mesh for the density of states): 20 s on 4 vCPUs (AMD EPYC)."]}}